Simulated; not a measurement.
{"formula": "Sr2SmCu2TaO8", "space_group": "P4/mmm", "property": "magnetic ground state among collinear orders", "method": {"name": "r²SCAN+U (U = 3 eV on Cu)", "program": "our DFT code", "known_error": "It can choose the wrong order, or give one to a crystal that really has none, and on three antiferromagnets of divalent Cu in our tests, r²SCAN with a U made the strongest coupling 1.3 to 1.9 times the measured one. Its competing phases and elements may have used one too. Put on one zero, their energies agreed within 0.13 meV per atom in nine of ten, but about one magnetic run in fifty ended in another state."}, "notes": ["The moments are spins alone, and a site's is that within a sphere whose radius is about 0.4 of its atom's shortest bond.", "The values with spin–orbit coupling rest on a further run, with no atom moved and the spins started along c. All the others leave it out. That run, and the one without it on the same k-points, are VASP's in r²SCAN+U, since our DFT code can't add it with our PAW files that hold 4f electrons in the core. VASP's hold them there too.", "A real form can lie above another if it is made at high pressure or temperature. DFT can also misrank two forms, as r²SCAN puts rutile above anatase, and hcp Co above bcc.", "Sm is calculated as trivalent, with its 4f electrons held in the core, so their moment and levels are left out. Its PAW file is pslibrary's, regenerated with an added f projector that was set by agreement with VASP.", "Sm's empty 4f level may really lie below the conduction band, and narrow the gap.", "VASP's runs for spin–orbit coupling didn't start from the ground state's filling of the orbitals, and with a U they may have ended in others.", "In our tests on ten oxides and oxychlorides of divalent Cu, the gap in r²SCAN with a U missed measured ones by 0.4 eV on average, and was from 1.0 too narrow to 0.4 too wide.", "The ground state's values with spin–orbit coupling are our DFT code's without it, plus the changes that VASP finds in r²SCAN+U, since our DFT code can't add it with our PAW files that hold 4f electrons in the core."], "caution": "Some of these results are doubtful; see the notes after them.", "structure": {"cell": {"a": 3.91, "c": 11.632}, "sites": [["Sr", "2g", 0, 0, 0.2995], ["Sm", "1a", 0, 0, 0], ["Cu", "2h", 0.5, 0.5, 0.143], ["Ta", "1d", 0.5, 0.5, 0.5], ["O", "2e", 0, 0.5, 0.5], ["O", "2h", 0.5, 0.5, 0.3314], ["O", "4i", 0, 0.5, 0.1283]], "relaxed_in": "r²SCAN+U (U = 3 eV on Cu)", "starting_structure": "a calculated one from the Materials Project"}, "values": {"magnetic_order_without_4f_moments": "antiferromagnetic", "kind_of_order_is_decided_in_this_method": true, "net_moment_without_4f_moments_μB_per_formula_unit": 0.0, "site_moments_without_4f_moments_μB": {"Cu": [0.61, -0.61]}, "with_spin_orbit": {"sizes_of_spin_moments_without_4f_moments_μB": {"Cu": 0.66}}, "without_it_on_the_same_k_points": {"sizes_of_spin_moments_without_4f_moments_μB": {"Cu": 0.66}}, "list_of_orders": [{"order": "the ground state's order (spins opposed in all of the Cu–Cu pairs at 3.37 Å, all at 3.91 Å and all at 8.28 Å)", "energy_meV_per_magnetic_atom": -170}, {"order": "spins opposed in all of the Cu–Cu pairs at 3.37 Å, all at 3.91 Å and none at 8.28 Å", "energy_meV_per_magnetic_atom": -170}, {"order": "spins opposed in none of the Cu–Cu pairs at 3.37 Å, all at 3.91 Å and all at 8.28 Å", "energy_meV_per_magnetic_atom": -165}, {"order": "spins opposed in none of the Cu–Cu pairs at 3.37 Å, all at 3.91 Å and none at 8.28 Å", "energy_meV_per_magnetic_atom": -165}, {"order": "parallel spins", "energy_meV_per_magnetic_atom": 0}]}, "ground_state": {"method": "r²SCAN+U", "program": "our DFT code", "energy_above_hull_meV_per_atom": 19}, "notes_on_the_results": {"notes": ["By their coarse meshes of k-points, the list's energies can be several meV off.", "The crystal lies 19 meV per atom above another structure of this formula, one from the Materials Project in space group I4/mcm.", "Spins are opposed in all of the Cu–Cu pairs at 3.33 Å and in all at 3.91 Å. The spins form (112) layers 1.1 to 1.4 Å apart, two up and two down. The pairs that O bridges at over 140° are Cu–O–Cu at 3.91 Å (170°), all opposed.", "This is the lowest state found from 13 collinear starts. The list's distances and energies, per Cu, are from rougher runs with fewer k-points, on the structure relaxed from parallel spins. With the two compared states relaxed and with the full k-points, this state lies 173 meV per Cu below parallel spins. The list leaves out further states, from −89 up. In the list, the state at 0 is a metal.", "The electrons with a U may settle in several states, and this is the lowest that a search found in this cell."]}}